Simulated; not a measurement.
{"property": "adsorption energy", "adsorbate": "O3", "adsorbate_name": "ozone", "adsorbate_formula": "O3", "surface": "Ru(0001), with a full layer of H in fcc hollows", "series": ["Adsorption of oxidants on Ru(0001), with a full layer of H in fcc hollows, changing the oxidant", "Adsorption of O3 on Ru(0001), changing how the surface is ended"], "definition": "The energy of the slab with one adsorbate, less those of the relaxed clean slab and the free adsorbate, so that a negative one means binding. It has no zero-point, thermal or spin–orbit term.", "method": "Plane-wave PAW DFT, with a dipole correction and Gaussian smearing of 0.2 eV, extrapolated to none. r²SCAN+rVV10 relaxed the slabs at a cutoff of 570 eV with a shifted 2×2 mesh, and their energies are single points with a shifted 3×3 mesh. rev-vdW-DF2 and vdW-DF2 each relaxed the lowest structure and its references again, with no search of its own (so a looser form may be lower in it) and with the slab scaled to its own lattice, at 510 eV (570 for vdW-DF2). The free adsorbate is in a box, at Γ with 0.01 eV of smearing. The DFT code's cutoffs are the middle of a smooth edge, and its single points have its search for lower electronic states. The slab's runs have no spin.", "slab": "The slab was cut from the bulk crystal, with 4 atomic layers. The lowest 2 are held at the bulk's places. Its cell has 64 Ru and 16 H, and one adsorbate on one side, which is 0.99 per nm².", "search": "The learned potential PET-MAD with D3 and another learned potential proposed poses from 208 starts and 24 further moves. DFT took a few steps in 10 trials, and went on to relax 3. The search was for the whole molecule, and didn't look for its reactions, whose products may lie much lower. Starts were put in contact, so a barrier may lie between the gas and a structure here.", "known_errors": "This sort of face wasn't checked against measurements. On others r²SCAN+rVV10 mostly bound small adsorbates too strongly, with mean errors of 23% for atoms, radicals and CO on bare metals, 31% for other molecules there and 41% on bare conducting compounds. Against the RPA on its own structures, on Cu, Ru, Mo and TiN, r²SCAN+rVV10 bound molecules more strongly by 0.42 eV on average (44%, in 38 cases), and atoms and radicals by 0.45 eV (12%, in 17). rev-vdW-DF2 did so by 21% and 13%. In 70 random cases, two searches that were at least as thorough as this one differed by over 0.05 eV in five (by up to 1.2 eV, or about 50%), and in a sixth only one of them found a minimum with the molecule whole. So a lower structure is missed in a few per cent or more. In 25 cases, 1.3 to 2 times the area moved the energy by 0.02 eV on average (1%), and 0.19 at most. On ten metallic faces two more held layers moved CO's and O's energies by 0.06 eV on average (2%), and by 0.13 at most.", "adsorption_energy_eV": {"r²SCAN+rVV10": -1.65, "rev-vdW-DF2": -1.37, "vdW-DF2": -1.33}, "agreement": "The 3 functionals agree on the sign. They span 0.32 eV, or 19% of r²SCAN+rVV10's value.", "lower_product_from_another_start": {"about": "So in r²SCAN+rVV10 the whole adsorbate is at best metastable. The barrier to this wasn't calculated and may be high, and other products may lie lower.", "binding": "It is split into H2O2 (with H2 from the slab, bonded to the surface's Ru) and O (bonded to the surface's Ru). Within the adsorbate 1 O–O bond opened. Within the slab 6 Ru–H bonds opened.", "energy_from_the_same_zero_eV": {"r²SCAN+rVV10": -5.11, "rev-vdW-DF2": -4.66, "vdW-DF2": -4.92}}, "in_r²SCAN+rVV10": {"geometry": {"about": "A bond here is a distance within 0.4 Å of the sum of two covalent radii, or 0.3 Å with H.", "binding": "3 of its O are each bonded to 1 Ru of the surface. Within the slab 3 Ru–H bonds opened and 1 Ru–H bond formed.", "bonds_to_the_surface": {"adsorbate O (which had bonds to 1 O) to surface Ru (which had 3 H among its neighbours)": {"ang": [2.02, 2.02], "bond_index_ICOBI": [0.49, 0.49]}, "adsorbate O (which had bonds to 2 O) to surface Ru (which had 3 H among its neighbours)": {"ang": [2.33], "bond_index_ICOBI": [0.2]}}, "height_of_its_lowest_O_over_the_outermost_Ru_ang": 2.01, "its_most_changed_bonds_free_and_adsorbed_ang": {"O–O": [[1.257, 1.419], [1.257, 1.419]]}, "angles_free_and_adsorbed_deg": {"at its bonded O": [[118.2], [105.5]]}, "largest_move_in_the_slab_but_for_H_ang": {"Ru": 0.1}, "shortest_distance_to_its_periodic_images_ang": 8.53}, "parts_of_the_energy_eV": {"straining_the_slab": 1.18, "straining_the_adsorbate": 1.19, "joining_the_two_in_those_shapes": -4.02}, "rVV10's_term_within_the_whole_eV": -0.3, "bader_charges_e": {"net_on_the_adsorbate's_atoms": -0.94, "at_its_closest_bonds_before_and_after": {"adsorbate O (which had bonds to 1 O)": [-0.12, -0.42], "adsorbate O (which had bonds to 2 O)": [0.23, -0.09], "surface Ru (which had 3 H among its neighbours)": [0.21, 0.39]}}, "dipole_of_the_free_adsorbate_debye": 0.65, "work_function_clean_and_covered_eV": [5.08, 5.52], "d_band_centre_of_the_clean_site_from_the_fermi_level_eV": {"Ru": -1.82}, "vibrations": {"about": "Harmonic and unscaled. The slab is fixed but for atoms bonded to the adsorbate (unless 6.5 or more times as heavy as their partner), so some modes are partly the slab's. The zero-point change is with all of it fixed. The adsorbed list has only modes with over 12% of their kinetic energy on the adsorbate. Modes against the surface are rough, and those under 100 cm⁻¹ aren't listed.", "free_per_cm": [1244, 1152, 749], "adsorbed_per_cm": [828, 574, 561, 494, 403, 362, 257, 229, 167, 164, 163, 145, 143, 139], "change_of_zero_point_energy_on_adsorption_eV": 0.04}, "other_relaxed_structures": [{"binding": "2 of its O are each bonded to 1 Ru of the surface. Within the slab 2 Ru–H bonds opened.", "closest_bonds": ["adsorbate O (which had bonds to 1 O) to surface Ru (which had 3 H among its neighbours), 2.02 Å", "adsorbate O (which had bonds to 1 O) to surface Ru (which had 3 H among its neighbours), 2.02 Å"], "energy_from_the_same_zero_eV": -1.39}], "structure": {"about": "In Å, from the slab's nearest atom, with z along the outward normal.", "cell_ang": [[10.788, 0.0, 0.0], [-5.394, 9.343, 0.0], [0.0, 0.0, 24.0]], "adsorbate": ["O 0.21 -0.35 1.98", "O 1.34 -1.20 2.10", "O 2.47 -0.35 1.98"], "nearest_atoms_of_the_slab": ["Ru 0.00 0.00 0.00", "Ru 2.70 0.00 0.00", "H 4.31 -0.82 0.99", "H -1.62 -0.83 0.99", "H 2.71 1.71 0.94", "H -0.03 1.71 0.93", "Ru 1.34 -2.23 0.00", "H -0.03 -3.09 0.98", "H 2.72 -3.09 0.97", "H 1.35 2.24 1.65", "Ru -1.37 -2.31 -0.04", "Ru 4.07 -2.30 -0.05", "Ru 1.35 2.40 0.07", "Ru -2.71 0.06 -0.03", "Ru 5.41 0.05 -0.04", "H -2.67 1.59 1.02", "H 5.36 1.58 1.01", "Ru -1.39 2.41 -0.04", "Ru 4.08 2.42 -0.04"]}}, "as_the_other_functionals_relaxed_it": {"rev-vdW-DF2": {"lattice_longer_by_percent": 0.5, "bond_from_its_O_to_Ru_ang": 2.03}, "vdW-DF2": {"lattice_longer_by_percent": 3.6, "bond_from_its_O_to_Ru_ang": 2.07}}, "orbital_levels_from_the_vacuum_eV": {"about": "An empty level within 1.2 eV of the vacuum is left out.", "r²SCAN+rVV10": {"free_adsorbate": {"highest_filled": -8.2, "lowest_empty": -6.0}}}, "runs_below": "They are those on the slab with its adsorbate, and any that ran out of memory. The references' had like inputs, and are left out with their warnings. The first steps were stopped after six on purpose, which the DFT code can call a failure.", "run_times": ["relaxations with a learned potential, and not DFT (83 atoms): 31 s on one shared H100.", "search for poses with the learned potential PET-MAD-S 1.6.0 and D3 (83 atoms): 345 s on 16 vCPUs (Intel Xeon).", "r²SCAN+rVV10 first steps from several poses in the DFT code, 3 runs (83 atoms): 248 to 731 s each on 8 vCPUs (AMD EPYC).", "r²SCAN+rVV10 relaxation (83 atoms): 500 s on 8 vCPUs (AMD EPYC).", "r²SCAN+rVV10 forces at displaced structures, for vibrations, in the DFT code (83 atoms): 1,573 s on 8 vCPUs (AMD EPYC).", "r²SCAN+rVV10 single point, 3 runs (83 atoms): 276 to 580 s each on 8 vCPUs (AMD EPYC).", "rev-vdW-DF2 relaxation, 2 runs (83 atoms): 101 to 207 s each on 8 vCPUs (AMD EPYC, Intel Xeon).", "rev-vdW-DF2 single point, 2 runs (83 atoms): 99 to 102 s each on 8 vCPUs (Intel Xeon).", "vdW-DF2 relaxation, 2 runs (83 atoms): 124 to 474 s each on 8 vCPUs (AMD EPYC, Intel Xeon).", "vdW-DF2 single point, 2 runs (83 atoms): 57 to 68 s each on 8 vCPUs (AMD EPYC)."]}